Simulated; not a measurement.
{"property": "migration barrier of a dopant or an impurity", "host": "CdTe", "host_structure": "zinc-blende", "guest": "Al", "defect": "interstitial Al", "charge": 1, "unpaired_electrons": 0, "choice_of_charge": "A rough first look in r²SCAN tried the charges +3 and +1. This one was taken as the lowest of those over part of the gap. It needn't be the stable one at a given Fermi level.", "definition": "The highest point of the lowest path that was found on which the guest can travel without end in at least one direction, counted from the defect's lowest form (a form is a relaxed local minimum), at a fixed charge and spin. As for diffusion in equilibrium, the path needn't pass through that form, though a guest that starts there has to get out of it first. The guest may take a host atom's site while that atom stays beside it (within 3.3 Å for the lowest form, unless the path has a lower one, and about 4.7 Å on the way, or 0.3 Å more in the larger cell). It leaves out the energy to form the defect, and any trapping at others.", "method": "Plane-wave PAW DFT in our DFT code, on the host's r²SCAN lattice, with the supercell fixed and all atoms free. Forms were relaxed from many starts and joined by climbing-image elastic bands, in r²SCAN at 420 eV, in 64 sites with 2×2×2 k-points. The search then went on from its low forms and hops in 128 sites with one mean-value k-point. In all it took 76 relaxations and 45 bands in r²SCAN. r²SCAN's barrier is from single points on the deciding structures, at 520 eV with 2×2×2 k-points. HSE06's adds to each of those the change from r²SCAN to HSE06 in the 64-site cell, where both relaxed the forms and the bands. HSE06 had no search of its own. The barrier has no spin polarisation. Single points at 420 eV, with the searches' k-points, then tested the lowest form and the highest saddle against r²SCAN's triplet and, if that lay under 2.5 eV above, against a start with opposite spins. Warnings about magnetism can come from those. A charged cell has a uniform background, and no correction, which would nearly cancel in a barrier. There is no zero-point, thermal, spin–orbit or added dispersion term.", "known_errors": "Against measured barriers of interstitials, r²SCAN missed 13 in covalent semiconductors, mostly silicon, by 0.11 eV on average (at worst 0.75 too low); 5 of H, Li and He in TiO₂, SnO₂ and In₂O₃ by 0.42 eV on average (at worst 1.15 too low); and 10 loosely measured ones, most in nitrides, by 0.43 eV on average (at worst 1.15 too low). HSE06 did about as well. None was of a halogen or in HfO₂, ZrO₂ or Al₂O₃, and a measured barrier can include trapping or be along a harder direction. The search can miss a lower form or path. A second one, with other random starts and twice the effort, moved 3 of 97 barriers by over 0.1 eV. VASP, on the same structures, came within 0.02 eV of 18 r²SCAN barriers of closed-shell defects in hosts with a gap, on average, and 0.11 at worst.", "migration_barrier_eV": {"r2SCAN": 0.58, "HSE06": 0.68}, "r2SCAN_barrier_is_for_travel": "in all three dimensions", "directions": {"about": "These are r²SCAN's as relaxed, and those by extent count from form A. Directions and planes are in the conventional cell, and stand for their equivalents, which together may span more dimensions than one path does. All but the lowest had a lighter search, and so are upper bounds.", "r2SCAN_barriers_by_extent_of_travel_eV": {"in all three dimensions": 0.57}, "if_it_never_rests_on_a_host_site": {"r2SCAN_barrier_eV": 0.55, "from_a_form_whose_r2SCAN_energy_is_eV": 0.02, "which_is": "Al between the sites. Nearest to the guest are 4 Cd at 3.00 to 3.02 Å and 6 Te at 3.26 to 3.33 Å."}}, "path": {"about": "Structures and energies here are r²SCAN's as relaxed, before the final single points, and energies count from form A. A letter stands for all of a form's copies by symmetry, and a hop may be taken either way. Up to five of the lowest forms are listed, with those on the path. Other atoms than those named may lie well off their sites.", "forms": {"A": {"r2SCAN_energy_eV": 0.0, "is": "Al 0.5 Å from a site of Cd, with a displaced Cd atom 2.6 Å from it. Nearest to the guest are 1 Cd at 2.62 Å and 4 Te at 2.76 to 2.88 Å."}, "B": {"r2SCAN_energy_eV": 0.02, "is": "Al between the sites. Nearest to the guest are 4 Cd at 3.00 to 3.02 Å and 6 Te at 3.26 to 3.33 Å."}, "C": {"r2SCAN_energy_eV": 0.08, "is": "Al 0.6 Å from a site of Cd, with a displaced Cd atom 2.5 Å from it. Nearest to the guest are 1 Cd at 2.46 Å and 3 Te at 2.65 Å."}, "D": {"r2SCAN_energy_eV": 0.17, "is": "Al between the sites. Nearest to the guest are 4 Te at 2.90 to 2.92 Å and 6 Cd at 3.37 to 3.42 Å."}, "E": {"r2SCAN_energy_eV": 0.43, "is": "Al 0.3 Å from a site of Cd, with a displaced Cd atom 2.6 Å from it. Nearest to the guest are 1 Cd at 2.64 Å and 4 Te at 2.73 to 2.92 Å."}}, "hops": [{"hop": 1, "between": ["B", "B"], "largest_moves": "Al by 4.6 Å", "r2SCAN_energies_along_it_eV": [0.02, 0.31, 0.55, 0.52, 0.57, 0.36, 0.03], "is_the_highest": true}], "a_sequence_of_hops_that_repeats": [1], "at_the_highest_saddle": "Nearest to the guest are 1 Te at 2.58 Å, 1 Cd at 2.61 Å, 1 Te at 2.84 Å and 1 Cd at 3.15 Å.", "r2SCAN_top_of_the_lowest_path_found_that_passes_through_A_as_relaxed_eV": 0.91}, "r2SCAN_as_relaxed_by_sites_in_the_supercell_eV": {"64": 0.6, "128": 0.57, "64, for the larger cell's form and saddle": 0.6}, "structures": {"about": "The cells are the host's r²SCAN ones. The atoms are those within 4.5 Å of the guest, in Å from it, as r²SCAN relaxed them. The saddle needn't lie beside the lowest form.", "space_group": "F-43m (216)", "conventional_cell_ang": [[6.557, 0.0, 0.0], [0.0, 6.557, 0.0], [0.0, 0.0, 6.557]], "supercell_ang": [[0.0, 13.115, 13.115], [13.115, 0.0, 13.115], [13.115, 13.115, 0.0]], "lowest_form": ["Al 0.00 0.00 0.00", "Cd -1.52 -1.51 1.51", "Te 2.07 -1.29 1.29", "Te -1.29 2.07 1.31", "Te -1.29 -1.31 -2.07", "Te 1.66 1.66 -1.66", "Cd 0.55 -3.03 3.04", "Cd -3.03 -3.05 -0.54", "Cd -3.03 0.55 3.06"], "highest_saddle": ["Al 0.00 0.00 0.00", "Te -1.42 -2.15 -0.01", "Cd 1.21 0.53 2.24", "Te -0.59 1.63 -2.25", "Cd -2.92 0.12 -1.17", "Cd 1.00 -3.37 -1.10", "Te 3.03 2.13 0.76", "Cd 1.16 3.54 -0.80", "Te 2.63 -1.44 -2.40", "Cd 1.01 0.10 -4.15", "Te -0.61 1.82 3.99", "Te -3.98 1.80 0.77", "Cd 4.38 0.24 -0.85"]}, "warnings_in_any_run_including_those_set_aside": {"cutoff_below_recommended": "The cutoff of 420 eV is below the recommended 500 eV.", "neb_end_point": "The first end point has a residual force of 0.0667 eV/Å, so the barrier from this end point is underestimated.", "lost_moment": "An atom or the cell lost its initial magnetic moment."}, "run_times": ["a first look at one charge, with several r²SCAN relaxations side by side, in our DFT code (65 atoms): 1,438 s on 16 vCPUs (AMD EPYC).", "a stretch of the search, which is many r²SCAN relaxations and elastic bands, in our DFT code, 7 runs (65 to 129 atoms): 4,235 to 6,742 s each on 16 vCPUs (AMD EPYC).", "r²SCAN single point, in our DFT code, 2 runs (65 atoms): 128 to 140 s each on 16 vCPUs (AMD EPYC).", "r²SCAN single point, at the higher cutoff and on the finer mesh, in our DFT code, 4 runs (129 atoms): 342 to 393 s each on 16 vCPUs (AMD EPYC).", "relaxations in r²SCAN and then in HSE06, in our DFT code, 3 runs (65 atoms): 804 to 844 s each on 16 vCPUs (AMD EPYC).", "elastic bands in r²SCAN and then in HSE06, with their ends' relaxations, in our DFT code (65 atoms): 2,382 s on 32 vCPUs (AMD EPYC).", "HSE06 single point, in our DFT code (65 atoms): 689 s on 16 vCPUs (AMD EPYC).", "r²SCAN single points that test a closed shell against spin-polarised states, in our DFT code (129 atoms): 713 s on 16 vCPUs (AMD EPYC).", "r²SCAN and HSE06 single points that test a closed shell against spin-polarised states, in our DFT code, 2 runs (65 atoms): 4,237 to 4,545 s each on 16 vCPUs (AMD EPYC)."]}